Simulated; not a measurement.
{"formula": "HfTi3As2P2", "space_group": "P3m1", "property": "orbital make-up of the electronic states", "method": {"name": "r²SCAN, with Löwdin's projections of the states", "program": "our DFT code", "known_error": "In our tests on 61 crystals, our DFT code and VASP agreed within 0.05 eV on a centre and 1 point on a share nine times in ten, but another choice of orbitals often changes a share by 10 to 60% of itself, and typically moves a centre by 0.1 eV, or by 0.3 for an early metal's d and 0.7 for a metal's p."}, "notes": ["Our DFT code projects the states on free atoms' orbitals, made orthogonal by Löwdin's method, and our own script averages over energy, so counts and shares are approximate.", "A shell's centre is the mean energy of the middle 80% of its filled states, over all its element's atoms, and its marks are the means around their 10% and 90% points. Its count includes its share of the bonds, so a formally empty shell has one too.", "Energies are from the Fermi level, and states are counted down to −17 eV. A shell may have gaps between its marks, so its centre is a mean and needn't be a level. Weight in a distant band can pull a mark far out, and the centre too.", "Densities of states are of both spins, and are converged to about 5%, except beside narrow peaks and in dips. Those at the Fermi level are averaged over about 0.1 eV, so beside a steep edge they take in its tail.", "The rest of the states lies in shells that aren't named, such as most elements' outer s, or in no orbital, as between the atoms. Most metals' empty p shells aren't projected on, so their neighbours' counts and shares take in part of that weight.", "These states are calculated without spin–orbit coupling, which would split Hf 5d."], "structure": {"cell": {"a": 3.599, "c": 12.033}, "sites": [["Hf", "1a", 0, 0, 0], ["Ti", "1a", 0, 0, 0.282], ["Ti", "1b", "1/3", "2/3", 0.4987], ["Ti", "1b", "1/3", "2/3", 0.7702], ["As", "1a", 0, 0, 0.6344], ["As", "1b", "1/3", "2/3", 0.1465], ["P", "1c", "2/3", "1/3", 0.3904], ["P", "1c", "2/3", "1/3", 0.8774]], "relaxed_in": "r²SCAN", "starting_structure": "a calculated one from the Open Quantum Materials Database"}, "values": {"filled_shells": {"Hf 5d": {"electrons_per_atom": 3.2, "centre_eV": null, "lower_mark_eV": null, "upper_mark_eV": -0.6}, "Ti 3d": {"electrons_per_atom": 3.0, "centre_eV": -2.55, "lower_mark_eV": -6.6, "upper_mark_eV": -0.4}, "As 4s": {"electrons_per_atom": 1.6, "centre_eV": -11.37, "lower_mark_eV": -12.4, "upper_mark_eV": -9.6}, "As 4p": {"electrons_per_atom": 3.8, "centre_eV": -3.4, "lower_mark_eV": -5.5, "upper_mark_eV": -1.7}, "P 3p": {"electrons_per_atom": 3.8, "centre_eV": -4.22, "lower_mark_eV": -5.9, "upper_mark_eV": -2.7}}, "states_at_the_fermi_level_per_eV_per_atom": 0.35, "mean_states_per_eV_per_atom_in_ranges_from_the_fermi_level": {"−1.5 to 0 eV": 0.38, "−0.3 to 0 eV": 0.34, "0 to 0.3 eV": 0.34, "0 to 1.5 eV": 0.77}, "shares_at_the_fermi_level_percent": {"Ti 3d": 76, "Hf 5d": 15, "As 4p": 3, "P 3p": 2, "the rest": 5}, "states_at_the_fermi_level_per_eV_per_atom_of_its_element": {"Hf 5d": 0.4, "Ti 3d": 0.7, "As 4s": 0.005, "As 4p": 0.041, "P 3p": 0.028}}, "ground_state": {"method": "r²SCAN", "program": "our DFT code", "energy_above_hull_meV_per_atom": 5, "magnetic_order": "none"}, "notes_on_the_results": {"notes": ["Part of Hf 5d lies far down, among the s bands, which pull its lower mark down to −9.5 eV, and can pull its centre too, which comes out at −3.55 eV, so neither is given as a value.", "Within 1.5 eV of the Fermi level the density of states, per eV and atom and averaged over about 0.1 eV, is highest (1.39) at +1.35 eV. Within 1.5 eV of the Fermi level it is lowest (0.25) at −1.35 eV."]}, "run_times": {"this_property": ["Our DFT code, r²SCAN single point with density of states (8 atoms, 363 k-points, 2,646-point k-mesh for the density of states): 30 s on 16 vCPUs (AMD EPYC)."]}}